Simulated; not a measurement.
{"formula": "Cu2MgSiTe4", "space_group": "I-42m", "property": "point defect", "of": {"defect": "Mg on Si's site"}, "method": {"name": "r²SCAN+rVV10 supercell at one k-point, searched from several starting structures in PBEsol, corrected for its size, and set against HSE06's band edges", "program": "VASP 6.6.1, with our DFT code for the band edges and the permittivity, and pydefect 0.10.1 for the correction", "known_error": "This sort of defect wasn't checked systematically, but donors' levels deeper than 0.1 eV were 0.4 eV from measured ones on average, and anion vacancies' 0.6 eV; formation energies were 0.5 eV off for Schottky and Frenkel pairs, nearly all in halides, and a like calculation of neutral oxygen vacancies was 0.8 eV off."}, "notes": ["Charges from +2 to −2 were calculated, in a supercell of 48 atoms whose images lie 11.3 Å apart. There, at one mean-value k-point, away from Γ, VASP relaxed 14 defect structures with PBEsol, and then, with r²SCAN+rVV10, the best at each charge that the defect held. A relaxation stops, often at its first step in the second functional, once it is predicted to gain under 4 meV more in the first or 8 meV in the second, and that gain is counted. One that runs out of steps may have up to 50 meV left. The size correction (after Kumagai and Oba) uses a static permittivity of 10.5 to 11.1 by axis.", "The remaining notes are on the crystal's structure and ground state.", "r²SCAN+rVV10 puts Cu's and Ag's filled d levels too high, so such a compound's gap is typically 0.6 to 1.1 eV too narrow, and can close.", "With spin–orbit coupling a gap in r²SCAN+rVV10 is usually too narrow, so it needn't be nearer the real one than the gap without."], "caution": "Some of these results are doubtful; see the notes after them.", "values": {"host_band_gap_eV": 1.56, "stable_charges": [0, -1, -2], "transition_levels": [{"charges": "0/-1", "above_valence_band_eV": 0.12, "below_conduction_band_eV": 1.44, "kind": "probably a shallow acceptor"}, {"charges": "-1/-2", "above_valence_band_eV": 0.44, "below_conduction_band_eV": 1.13}], "formation_energy_with_fermi_level_at_valence_band_top_eV": {"0": 1.94, "-1": 2.06, "-2": 2.49}, "formation_energy_with_fermi_level_in_mid_gap_eV": 0.93, "growth_for_these_energies": {"favours_the_defect": "most", "chemical_potentials_from_elements_at_0_K_eV": {"Mg": -1.91, "Si": -0.02}, "in_equilibrium_with": ["the phases into which the crystal would decompose, in its place", "solid Cu₄Si from our own calculations", "solid MgTe from the Materials Project", "solid Si₂Te₃ from our own calculations", "solid Cu₃SiTe₄ from Alexandria"]}, "unpaired_electrons": {"0": null, "-1": 1, "-2": 0}}, "structure": {"cell": {"a": 6.11, "c": 11.741}, "sites": [["Cu", "4d", 0, 0.5, 0.25], ["Mg", "2a", 0, 0, 0], ["Si", "2b", 0, 0, 0.5], ["Te", "8i", 0.232, 0.232, 0.3667]], "relaxed_in": "r²SCAN+rVV10", "starting_structure": "a calculated one, made by putting other elements into a structure from the Materials Project or the Crystallography Open Database and relaxing it with the learned potential PET-OMat"}, "ground_state": {"method": "r²SCAN+rVV10", "program": "our DFT code", "energy_above_hull_meV_per_atom": 25, "magnetic_order": "none"}, "notes_on_the_results": {"notes": ["Aligned by the mean electrostatic potential, HSE06's valence-band top lies 0.45 eV below r²SCAN+rVV10's, and its conduction-band bottom 0.09 eV above r²SCAN+rVV10's, whose gap is 1.02 eV with the supercell's settings. These values leave out spin–orbit coupling, which narrows the ground state's gap by 0.15 eV. Unless it is said below, a deep level stays put while those edges move, so its depth changes by that edge's shift.", "At a charge of 0 and −1 the hole has a wide orbital made of the band's own states, so that hole's energy is counted from the valence-band top, and moves with it from r²SCAN to HSE06.", "At a charge of −2, it has 4 Te at 2.70 Å, where Si had 4 Te at 2.54 Å. At a charge of −1, with one unpaired electron, it has 4 Te at 2.71 Å, where Si had 4 Te at 2.54 Å. At a charge of 0, it has 4 Te at 2.70 to 2.74 Å, where Si had 4 Te at 2.54 Å.", "These energies put the crystal 25 meV per atom above its competing phases of other formulas, which is within the functional's error, so it is taken as level with them, which narrows the chemical potentials' range or fixes them.", "The following capture's numbers are only for information, and aren't settled, since a carrier has a wide orbital, which so small a cell confines. At a charge of −1 the defect can capture an electron from the conduction-band bottom, which frees 1.13 eV. The atoms then move, by 0.8 amu^½ Å in mass-weighted distance, and give 0.04 eV to phonons, so the emission peaks at 1.08 eV. Of that relaxation, 0.03 eV is the correction for the cell's size, mostly for the ions' polarisation beyond it. The motion and its forces are only those within the cell. They relax too little within the cell for the phonons' energy to be told from noise, but by a classical estimate the band is 0.11 eV wide at half its height at 300 K. As it came, that energy is 22 meV, for a Huang–Rhys factor of 1.8, which is only for information. The two states' parabolas cross 7.3 eV up, which is the classical barrier to capture without light. Any error in HSE06's gap passes into these energies.", "The spin isn't settled, since with two unpaired electrons the charge of 0 lies only about 0.08 eV higher than with none.", "With the Fermi level at the valence-band top, the formation energy is 2.65 eV at a charge of +2 and 2.15 eV at +1. By these runs those charges are never stable, and in a larger cell the defect may not keep them.", "With the Fermi level less than 0.32 eV below the conduction-band bottom its energy is below zero, so it would form until it had pushed the Fermi level back.", "The level (0/−1) is probably shallow, since nearly all of its depth is the correction for the cell's size. Each charge's spin was chosen at a k-point that splits degenerate levels, and in PBEsol unless another came close there, so a higher one may be the true one. This Mg has no valence electron left to give once the defect's charge is −2, so at 0 the further holes are on the host's atoms. Only the nearest neighbours are listed, so longer bonds may be left out."]}, "run_times": {"this_property": ["Our DFT code, r²SCAN single point, 2 runs (8 atoms): 13 s (75 k-points) and 15 s (200 k-points) on 4 vCPUs (Intel Xeon).", "Our DFT code, r²SCAN single point with band energies, 3 runs (8 atoms): from 6 s (75 k-points, bands at 14 k-points) to 10 s (75 k-points, bands at 49 k-points) on 4 vCPUs, summing to 24 s.", "Our DFT code, HSE06 single point with band energies (8 atoms, 75 k-points, bands at 4 k-points): 74 s on 16 vCPUs (AMD EPYC).", "Our DFT code, r²SCAN DFPT Γ-point phonons, permittivity and Born charges with their ground state (8 atoms, 5×5×5 k-mesh, further k-points of its own for the field's response): 60 s on 16 vCPUs (AMD EPYC).", "pydefect, finite-size charge corrections, 16 runs: 2 to 3 s each on 4 vCPUs (AMD EPYC), summing to 34 s.", "Its runs, timed or not, include those on the perfect crystal, and any on an element, but not those behind its hull of competing phases."]}}